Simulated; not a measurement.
{"material": "amorphous Al₅₄La₄₆ oxide", "nominal_atomic_percent": {"Al": 21.6, "La": 18.4, "O": 60.0}, "how_its_cells_were_made": "The learned potential PET-MAD-S 1.6 cooled 6 melts of about 100 atoms (starting temperature 3500 to 4000 K) at 76 to 88 K/ps, with its pressure corrected to DFT's, to 45% of their starting temperature, and then to 300 K in a few ps. VASP, in r²SCAN+rVV10 without spin, then relaxed each glass's atoms and volume at 0 K. Springs kept the hot anions from pairing. So fast a quench leaves more disorder than a real glass has, and the composition may really crystallise or unmix.", "cell": "Number 1 of 6. One cell's values scatter about the glass's.", "atoms_in_the_cell": {"Al": 22, "La": 18, "O": 60}, "structure": {"method": "A learned potential's quench, last relaxed in r²SCAN+rVV10 by our DFT code.", "cubic_cell_side_angstrom": 11.181, "positions_angstrom": {"Al": [[2.9, 6.98, 4.51], [4.93, 2.96, 2.74], [8.88, 7.89, 5.98], [7.11, 6.09, 6.98], [4.6, 0.74, 4.92], [2.42, 2.14, 0.89], [10.83, 10.82, 10.5], [2.58, 6.4, 1.57], [6.57, 0.92, 6.85], [8.02, 9.09, 3.01], [10.33, 9.51, 7.61], [9.83, 10.55, 4.88], [7.74, 3.32, 2.77], [3.12, 4.72, 10.26], [6.18, 5.41, 9.58], [2.46, 1.99, 6.58], [5.96, 3.37, 5.37], [2.47, 10.21, 0.4], [9.28, 5.0, 8.89], [1.86, 10.71, 8.7], [9.48, 5.48, 3.53], [7.2, 0.81, 3.76]], "La": [[1.77, 3.59, 3.81], [10.15, 0.87, 2.06], [1.0, 7.52, 9.58], [1.72, 10.19, 5.5], [5.73, 9.11, 6.3], [7.78, 10.62, 9.26], [4.46, 1.87, 9.13], [8.29, 7.51, 0.32], [11.15, 5.84, 6.18], [5.91, 6.24, 3.62], [3.89, 5.51, 7.17], [10.97, 4.74, 0.68], [9.6, 2.39, 6.05], [5.57, 10.94, 1.19], [0.7, 2.93, 8.87], [0.06, 8.31, 2.59], [4.59, 7.95, 10.42], [7.97, 2.69, 11.0]], "O": [[9.71, 6.76, 4.7], [1.46, 5.1, 9.69], [2.79, 0.63, 7.7], [7.31, 2.6, 4.5], [0.68, 10.32, 0.71], [3.21, 0.63, 0.5], [4.7, 4.42, 9.42], [7.16, 7.3, 5.68], [0.06, 10.5, 3.81], [9.42, 0.6, 10.95], [6.36, 6.43, 10.96], [2.97, 1.53, 4.97], [10.18, 9.55, 9.44], [2.61, 9.69, 9.9], [0.81, 2.33, 1.57], [7.6, 4.46, 9.34], [6.47, 0.1, 5.32], [9.29, 9.34, 1.8], [3.11, 7.05, 8.69], [6.24, 3.62, 1.81], [4.03, 10.28, 5.23], [5.97, 6.63, 8.24], [6.22, 4.73, 6.37], [10.28, 4.13, 7.6], [0.75, 2.3, 6.34], [7.19, 7.68, 2.45], [7.74, 1.51, 2.15], [8.84, 9.15, 4.6], [6.62, 9.34, 10.79], [9.97, 3.57, 10.06], [9.02, 0.76, 4.26], [4.79, 3.96, 4.2], [2.95, 3.31, 7.6], [8.39, 9.22, 7.33], [5.26, 2.03, 6.35], [10.56, 4.25, 4.36], [1.6, 8.14, 4.45], [7.84, 4.92, 3.58], [4.35, 7.25, 5.5], [10.55, 7.99, 6.76], [1.4, 7.5, 0.76], [9.22, 3.51, 1.74], [6.88, 10.37, 3.0], [1.07, 9.53, 7.73], [2.72, 2.99, 10.54], [3.62, 6.77, 2.93], [5.79, 10.96, 7.95], [8.01, 1.5, 7.58], [1.47, 5.24, 2.28], [9.94, 6.28, 10.05], [3.84, 9.3, 1.03], [3.57, 5.9, 0.25], [5.27, 1.29, 3.34], [3.35, 2.96, 2.1], [9.87, 6.35, 2.01], [8.76, 6.12, 7.44], [2.22, 5.51, 5.31], [10.41, 10.91, 6.47], [0.73, 0.6, 9.52], [6.2, 1.18, 10.47]]}}, "density": {"method": "The volume that VASP's r²SCAN+rVV10 gave after the learned potential's quench.", "known_error": "It was 4% from the measured density (root mean square) in 45 oxide glasses and dense films.", "g_per_cm3": 4.82}, "thermal_conductivity": {"method": "Calculated by the harmonic theory of Allen and Feldman, in r²SCAN+rVV10 without spin, by our plane-wave PAW DFT code. That relaxed the cell's atoms again at its volume, to 0.003 eV/Å, and found its force constants by perturbation theory, at 500 eV and Γ. They were interpolated to 4×4×4 wavevectors, with the long-ranged forces of the Born charges. A mode's diffusivity sums its couplings to the others by the heat flux, and we gave that sum's delta function a Gaussian's standard deviation of 1.1 meV, which is four spacings of the lower half of the modes. The modes have Bose–Einstein statistics, and the structure is frozen at every temperature. Anharmonicity, the long free paths of sound waves, any electrons' heat and a film's interfaces are left out.", "known_error": "It usually reads low, and it failed its check on films. For about 55 bulk oxide glasses at room temperature, it gave a median 0.8 of the measured value, and 0.65 to 1.1 for eight in ten. About a quarter of those were measured as diffusivities, which we multiplied by our own heat capacities. For 19 oxide and nitride films the median was 0.8 too, but that range was 0.5 to 1.6, and it predicted the changes between one laboratory's films no better than assuming none. In–Zn and In–Ga–Zn oxides read 0.45 to 0.75, and no oxide of Hf or Zr could be checked. Other temperatures are nearly unchecked, and the cold values can be much lower still, as Si₃N₄'s was at 100 K.", "at_300_k_w_per_m_k": 0.769, "along_x_y_and_z_at_300_k_w_per_m_k": [0.771, 0.795, 0.74], "by_temperature_w_per_m_k": {"100 K": 0.378, "150 K": 0.527, "200 K": 0.636, "250 K": 0.713, "300 K": 0.769, "400 K": 0.838, "500 K": 0.877, "600 K": 0.901}}, "dielectric_response": {"method": "Perturbation theory in r²SCAN+rVV10 by our DFT code, on a shifted 2×2×2 mesh, with the ions' part from the harmonic modes at Γ. One soft mode can dominate that part in a cell.", "known_error": "These weren't themselves checked against measurements. In 356 oxide cells both constants were a median 2% above those of a method in VASP, whose static constant erred by about 25% against measured oxides. That one was 1.6 to 1.8 times too high for five of nine films with much La or Zr, and only 0.4 to 0.6 of the four highest measured constants, those of Nb₂O₅, SrTa₂O₆, LaLuO₃ and a bismuth borate.", "electronic_dielectric_constant": 3.49, "static_dielectric_constant": 16.1, "mean_born_charges_e": {"Al": 2.66, "La": 4.0, "O": -2.18}}, "run_times": ["r²SCAN+rVV10 relaxation, perturbation theory with a field and Allen–Feldman sums in our DFT code (100 atoms): 464 s on 16 vCPUs (AMD EPYC)."]}